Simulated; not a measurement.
{"formula": "C8H9BCuF6N4", "space_group": "P4/nbm", "property": "magnetic ground state among collinear orders", "method": {"name": "r²SCAN+rVV10", "program": "dft", "known_error": "On insulators without a U in our tests, it told rightly whether a magnet has a net moment or is an antiferromagnet in 124 of 135, missed measured ordered moments by 0.4 μB on average, and gave an order to 9 of 22 that really have none. Its competing phases and elements may have used one too. Put on one zero, their energies agreed within 0.13 meV per atom in nine of ten, but about one magnetic run in fifty ended in another state."}, "notes": ["The moments are spins alone, and a site's is that within a sphere whose radius is about 0.4 of its atom's shortest bond.", "Without a U, the gap in r²SCAN+rVV10 of a compound with moments on an open d shell can be several times too narrow."], "caution": "Some of these results are doubtful; see the notes after them.", "values": {"magnetic_order": "antiferromagnetic", "kind_of_order_is_decided_in_this_method": true, "net_moment_μB_per_formula_unit": 0.0, "site_moments_μB": {"Cu": [0.66, -0.66], "N": [0.06, -0.06]}, "list_of_orders": [{"order": "spins opposed in all of the Cu–Cu pairs at 6.60 Å and all at 6.75 Å", "energy_meV_per_magnetic_atom": -3.3}, {"order": "the ground state's order (spins opposed in none of the Cu–Cu pairs at 6.60 Å and all at 6.75 Å)", "energy_meV_per_magnetic_atom": -3.3}, {"order": "spins opposed in all of the Cu–Cu pairs at 6.60 Å and half at 6.75 Å", "energy_meV_per_magnetic_atom": -1.7}, {"order": "spins opposed in none of the Cu–Cu pairs at 6.60 Å and half at 6.75 Å", "energy_meV_per_magnetic_atom": -1.7}, {"order": "parallel spins", "energy_meV_per_magnetic_atom": 0}]}, "structure": {"origin_choice": 2, "cell": {"a": 9.549, "c": 6.597}, "sites": [["Cu", "2a", 0.25, 0.25, 0], ["B", "2d", 0.75, 0.25, 0.5], ["C", "16n", 0.0087, 0.0938, 0.1512], ["N", "8i", 0.1013, 0.1013, 0], ["H", "2b", 0.25, 0.25, 0.5], ["H", "16n", 0.0167, 0.1698, 0.2723], ["F", "4g", 0.25, 0.25, 0.3298], ["F", "8m", 0.1646, 0.8354, 0.3781]], "relaxed_in": "r²SCAN+rVV10", "starting_structure": "a measured one from the Crystallography Open Database"}, "ground_state": {"method": "r²SCAN+rVV10", "program": "dft", "energy_above_hull_meV_per_atom": 228}, "notes_on_the_results": {"notes": ["By their coarse meshes of k-points, the list's energies can be several meV off.", "Spins are parallel out to 6.60 Å, and opposed in all of the Cu–Cu pairs at 6.75 Å and in all at 9.44 Å. The spins form alternating (100) layers, 4.8 Å apart. With its spins parallel, the net moment is 1.00 μB per formula unit, which counts the spin outside the spheres too.", "This is the lowest state found from seven collinear starts. The list's distances and energies, per Cu, are from rougher runs with fewer k-points, on the structure relaxed from parallel spins. With the full k-points, and relaxed only where that promised a gain, this state lies 3.3 meV per Cu below parallel spins. Relaxing this order promised next to no gain, so its structure is the one to which the parallel start relaxed. The list leaves out further states, from 0.0 up."]}}